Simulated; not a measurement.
{"formula": "VGe2", "space_group": "P6_222", "property": "dilute substitutional solute", "of": {"solute": "Nb"}, "method": {"name": "r²SCAN supercell, relaxed in a fixed cell and corrected for its strain", "program": "dft", "known_error": "In pure non-magnetic metals, plain r²SCAN missed 22 measured heats of solution by 0.13 eV on average and up to 0.5, 32 changes of volume by 0.6 Å³ and up to 3.8, with transition metals' the worst, and 18 bindings with a vacancy by 0.07 eV and up to 0.2, and all three heats at saturation were 0.3 to 0.7 eV too high; no compound was checked; no magnet was checked in this functional."}, "notes": ["One atom of Nb took the place of one of V or Ge in a ferromagnetic supercell of 72 atoms that repeats every 9.6 Å, and the atoms were relaxed in the fixed cell. Each of two unlike sites was calculated."], "caution": "Some of these results are doubtful; see the notes after them.", "structure": {"cell": {"a": 4.775, "c": 6.582}, "sites": [["V", "3c", 0.5, 0, 0], ["Ge", "6i", 0.1662, 0.3324, 0]], "relaxed_in": "r²SCAN", "starting_structure": "a calculated one from the Materials Project"}, "values": {"replaces": "V", "heat_of_solution_from_its_element_eV": -1.11, "chemical_potential_of_the_replaced_atom_for_that_heat_from_its_element_eV": -0.67, "heat_of_solution_at_saturation_eV": -0.12, "change_of_volume_Å3_per_solute_atom": 6.0}, "ground_state": {"method": "r²SCAN", "program": "dft", "energy_above_hull_meV_per_atom": 95, "magnetic_order": "ferromagnetic"}, "notes_on_the_results": {"notes": ["Its heat of solution on V is −1.11 eV, counted from bcc Nb (space group Im-3m), so dissolving it gives off heat. By these energies the host lies above a mixture of other phases, and so can't grow in equilibrium. The conditions that those would set stand in for its growth, with a chemical potential, counted from the element at 0 K, of −0.67 eV for V. The heat would be 0.66 eV on Ge. At saturation the heat on V is −0.12 eV, with chemical potentials, counted from the elements at 0 K, of −0.99 eV for Nb and −0.67 eV for V, in equilibrium with elemental Ge, solid V₅Ge₃ from the Materials Project and solid NbGe₂ from the Materials Project. With little or no cost even then, it may dissolve far beyond the dilute limit, or form a compound that isn't listed. The host lies 95 meV per atom above its competing phases of other formulas, and is taken as level with them for the chemical potentials, which is a convention: setting them by the host and some of those phases could move a heat by many times that much.", "With the Nb on V, relaxing moves the nearest atoms: 10 Ge by 0.04 Å outwards on average. The Nb stays on the site, and as nearest neighbours has 10 Ge at 2.65 to 2.80 Å. By the cell's stress and the host's bulk modulus, each atom of Nb would swell the crystal by 6.0 Å³, or 42% of a mean atom's volume. For the fixed cell's strain, 0.01 eV has been taken off its energy there. The Nb has next to no moment. It changes the crystal's net moment by −0.24 μB.", "With the Nb on Ge, a check fails. It changes the moments of atoms over 5.4 Å away by up to 0.4 μB, so the supercell has left the crystal's magnetic state. That bears only on a much dearer site's figure.", "No site between the atoms was calculated. Each cell was relaxed again after the Nb had been pushed 0.3 Å off its place, so that no symmetry could hold it. That gained no more than 0.02 eV. A lower form may still have been missed. Zero-point motion and the entropy of vibrations are left out.", "The remaining notes are on the crystal's structure and ground state.", "Learned potentials relaxed some other structures of this formula and put them higher, and DFT didn't calculate them, so one may still be lower.", "DFT often gives a metal weak moments that the real one lacks, so this one's may not be real."]}, "run_times": {"this_property": ["Choice of a supercell: 3 s on 16 vCPUs (AMD EPYC).", "r²SCAN single point (9 atoms, 1,440 k-points, spin-polarised): 17 s on 16 vCPUs (AMD EPYC).", "r²SCAN single point, 2 runs (9 atoms, 1,440 k-points, spin-polarised): 36 to 78 s each on 4 vCPUs (Intel Xeon).", "r²SCAN single point, 6 runs (72 atoms, spin-polarised): from 97 s (18 k-points) to 15 min (180 k-points) on 16 vCPUs (AMD EPYC), summing to 31 min.", "r²SCAN relaxation in a fixed cell, 6 runs (72 atoms, 18 k-points, spin-polarised): from 2.4 min (4 steps) to 5.5 min (6 steps) on 16 vCPUs (AMD EPYC), summing to 23 min.", "Together these used 15 vCPU-hours.", "Its runs, timed or not, include those on the perfect crystal, but not any shared ones behind its elements' energies and its competing phases."]}}